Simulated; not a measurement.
{"material": "amorphous La₀.₅Ta₀.₅O₁.₇₁N₀.₁₉ on InAs", "family": "amorphous insulators on silicon, germanium and other cubic channels", "design": {"channel": "InAs", "host": "La", "guest": "Ta", "share": 0.5, "nitrogen": 0.1}, "what": "one periodic stack of amorphous La₀.₅Ta₀.₅O₁.₇₁N₀.₁₉ and InAs(001), with two interfaces", "formula": "In48La24Ta24As40N10O93", "method": "A stack is periodic, with two abrupt interfaces on InAs(001), and has no native oxide, interlayer, hydrogen or fixed charge. Both of the channel's faces end in In. The insulator has just enough extra anions to take the electrons of the faces' cut bonds. The insulator was melted and quenched between the faces by the learned potential PET-MAD, with every mass set to 25 u, under restraints that keep the channel whole, its back bonds free of anions, the anions apart and the film unpolarised. Then r²SCAN relaxed it for up to about eight steps at one k-point, with the channel's inner planes held, and lined up the two sides by the potentials at their atoms. The insulator's edges are medians over 6 cells of the glass alone, which PET-MAD quenched and r²SCAN relaxed. They are from PBE0 with 1/ε∞ of exact exchange, in one snapshot of PET-MAD's zero-point and 300 K vibrations. The channel's edges are HSE06's at r²SCAN's lattice, with the valence edge raised as spin–orbit coupling raises r²SCAN's. The code is our DFT code, but for the channel's lattice and spin–orbit shift and the glass's ε∞, which are VASP's.", "check_against_measurements": {"summary": "This method failed its check, against internal photoemission from one group on 12 channels and photoemission from seven groups on silicon. Between channels, a change in the insulator's conduction edge over the channel's valence edge was 0.68 eV off (root mean square), where 0.5 was allowed and predicting no change gives 0.70. A change of insulator was 0.69 eV off for electrons, against 0.64, and 0.87 for holes, against 0.92. Without silica, both were about twice as far off as predicting no change. Against internal photoemission, the conduction edges of insulators other than silica lay 0.5 eV too low on silicon, on average, and 0.5 eV too high on germanium. Barriers for holes were 0.7 eV too high on average, and Al₂O₃'s and HfO₂'s on silicon 0.9 to 2.3 eV too high. Nine of the alloy channels weren't compared, SiGe among them. The channel's gap, which the barrier for electrons subtracts, is unchecked, as are the density, the permittivity and the bonds.", "properties": {}}, "caveats": ["The potential feels no long-range field, and it sets where the ions near the interface end up, and so the interface's dipole. Melting eight pairs again in r²SCAN moved their mean barriers by up to 0.7 eV, and the standard errors leave that out.", "A stack has a gap if r²SCAN gives it over 0.3 eV at its one k-point. The others are averaged in, and the mean is unsound if they are the majority.", "By our own rule, a cell is partly crystallised if its cations' strongest Bragg peak is over half a perfect crystal's. Glassy ones have 0.15 to 0.4 of it, and some lie between.", "The hybrid's gaps of these glasses can miss those of real films by about 2 eV either way. Silica's is 9.9 eV against a measured 8.9 (Afanas'ev and Stesmans, 2000)."], "this_stack": {"electron_barrier_ev": 3.549, "hole_barrier_ev": 1.147, "r2scan_gap_at_one_k_point_ev": 1.275}, "mean_of_all_stacks": {"electron_barrier_ev": 3.13, "hole_barrier_ev": 1.565, "percent_with_a_gap": 100.0}, "partly_crystallised": false, "strongest_bragg_peak_of_the_cations": 0.163, "mean_atom_of_the_channel_faces": {"bonds_to_insulator_anions": 2.062, "bonds_to_insulator_cations": 0.25, "bonds_along_the_face": 0.0, "share_with_under_four_bonds": 0.062}, "largest_force_left_ev_angstrom": 0.254, "quench_ps": 13.8, "structure_from_learned_potential": {"lattice_angstrom": [[12.219, 0.0, 0.0], [0.0, 12.219, 0.0], [0.0, 0.0, 34.61]], "sites_fractional": [["In", 0.9693, 0.983, 0.4383], ["In", 0.2536, 0.2514, 0.4224], ["In", 0.9612, 0.4715, 0.4487], ["In", 0.2825, 0.7937, 0.4422], ["In", 0.545, 0.0513, 0.4428], ["In", 0.7469, 0.2625, 0.4451], ["In", 0.5366, 0.5296, 0.4385], ["In", 0.7614, 0.7628, 0.4426], ["As", 0.1159, 0.3921, 0.3983], ["As", 0.389, 0.1164, 0.3921], ["As", 0.1183, 0.8686, 0.3989], ["As", 0.3807, 0.6351, 0.3998], ["As", 0.6329, 0.3825, 0.3953], ["As", 0.8637, 0.1293, 0.3973], ["As", 0.6293, 0.8875, 0.3999], ["As", 0.8746, 0.6195, 0.4003], ["In", 0.9983, 0.2497, 0.3536], ["In", 0.2443, 0.9933, 0.3524], ["In", 0.9983, 0.7425, 0.3536], ["In", 0.2561, 0.5092, 0.3534], ["In", 0.5069, 0.2568, 0.3514], ["In", 0.7499, 0.0008, 0.3517], ["In", 0.5051, 0.7576, 0.3536], ["In", 0.7545, 0.5051, 0.3515], ["As", 0.125, 0.125, 0.3089], ["As", 0.375, 0.375, 0.3089], ["As", 0.125, 0.625, 0.3089], ["As", 0.375, 0.875, 0.3089], ["As", 0.625, 0.125, 0.3089], ["As", 0.875, 0.375, 0.3089], ["As", 0.625, 0.625, 0.3089], ["As", 0.875, 0.875, 0.3089], ["In", 0.0, 0.0, 0.2648], ["In", 0.25, 0.25, 0.2648], ["In", 0.0, 0.5, 0.2648], ["In", 0.25, 0.75, 0.2648], ["In", 0.5, 0.0, 0.2648], ["In", 0.75, 0.25, 0.2648], ["In", 0.5, 0.5, 0.2648], ["In", 0.75, 0.75, 0.2648], ["As", 0.125, 0.375, 0.2206], ["As", 0.375, 0.125, 0.2206], ["As", 0.125, 0.875, 0.2206], ["As", 0.375, 0.625, 0.2206], ["As", 0.625, 0.375, 0.2206], ["As", 0.875, 0.125, 0.2206], ["As", 0.625, 0.875, 0.2206], ["As", 0.875, 0.625, 0.2206], ["In", 0.0, 0.25, 0.1765], ["In", 0.25, 0.0, 0.1765], ["In", 0.0, 0.75, 0.1765], ["In", 0.25, 0.5, 0.1765], ["In", 0.5, 0.25, 0.1765], ["In", 0.75, 0.0, 0.1765], ["In", 0.5, 0.75, 0.1765], ["In", 0.75, 0.5, 0.1765], ["As", 0.125, 0.125, 0.1324], ["As", 0.375, 0.375, 0.1324], ["As", 0.125, 0.625, 0.1324], ["As", 0.375, 0.875, 0.1324], ["As", 0.625, 0.125, 0.1324], ["As", 0.875, 0.375, 0.1324], ["As", 0.625, 0.625, 0.1324], ["As", 0.875, 0.875, 0.1324], ["In", 0.0032, 0.9973, 0.0876], ["In", 0.2537, 0.2484, 0.0867], ["In", 0.0037, 0.4961, 0.0875], ["In", 0.2435, 0.7542, 0.0878], ["In", 0.4933, 0.0064, 0.0892], ["In", 0.7597, 0.2433, 0.0887], ["In", 0.5025, 0.495, 0.0895], ["In", 0.7541, 0.7461, 0.0901], ["As", 0.1229, 0.3638, 0.0395], ["As", 0.3771, 0.1245, 0.0392], ["As", 0.1219, 0.876, 0.0409], ["As", 0.3645, 0.6117, 0.0475], ["As", 0.6332, 0.3708, 0.0458], ["As", 0.8847, 0.124, 0.0401], ["As", 0.627, 0.8779, 0.0504], ["As", 0.8843, 0.6345, 0.0428], ["In", 0.0482, 0.1993, 0.9937], ["In", 0.2606, 0.9849, 0.9935], ["In", 0.9689, 0.7844, 0.994], ["In", 0.2265, 0.5151, 0.9991], ["In", 0.5317, 0.2311, 0.0001], ["In", 0.7398, 0.0023, 0.0032], ["In", 0.4883, 0.7539, 0.0155], ["In", 0.7833, 0.4783, 0.0082], ["N", 0.0263, 0.4927, 0.9032], ["O", 0.5788, 0.9293, 0.7154], ["La", 0.1072, 0.3381, 0.8367], ["Ta", 0.4776, 0.8413, 0.5188], ["La", 0.1261, 0.4024, 0.614], ["O", 0.864, 0.8796, 0.4698], ["O", 0.6155, 0.3277, 0.6801], ["La", 0.547, 0.5444, 0.7421], ["O", 0.6435, 0.2369, 0.8738], ["La", 0.2488, 0.8168, 0.5933], ["Ta", 0.4358, 0.8496, 0.9342], ["O", 0.3977, 0.272, 0.6859], ["O", 0.4055, 0.7855, 0.6469], ["O", 0.0238, 0.5828, 0.4877], ["Ta", 0.6986, 0.8215, 0.7171], ["O", 0.1232, 0.6157, 0.9682], ["O", 0.2815, 0.7631, 0.7335], ["O", 0.8402, 0.8933, 0.9718], ["O", 0.359, 0.5504, 0.7326], ["La", 0.7276, 0.765, 0.9206], ["O", 0.0535, 0.8196, 0.9431], ["La", 0.2323, 0.1048, 0.8972], ["La", 0.2396, 0.5956, 0.7796], ["O", 0.7194, 0.8276, 0.7706], ["O", 0.635, 0.8074, 0.6607], ["O", 0.366, 0.844, 0.9866], ["La", 0.2614, 0.2721, 0.7465], ["O", 0.8095, 0.6269, 0.8073], ["Ta", 0.9389, 0.2473, 0.7483], ["O", 0.1327, 0.7739, 0.6478], ["N", 0.5397, 0.4653, 0.4949], ["N", 0.8147, 0.4254, 0.9541], ["N", 0.3121, 0.9374, 0.8436], ["O", 0.1172, 0.7087, 0.8786], ["O", 0.8906, 0.2865, 0.8006], ["O", 0.1921, 0.0012, 0.6162], ["O", 0.6629, 0.2131, 0.7986], ["O", 0.5197, 0.5749, 0.5663], ["O", 0.0009, 0.2566, 0.9398], ["O", 0.5267, 0.3185, 0.948], ["O", 0.6515, 0.6442, 0.4654], ["La", 0.5955, 0.2115, 0.7345], ["O", 0.6243, 0.1003, 0.9733], ["La", 0.3079, 0.6316, 0.6732], ["O", 0.0134, 0.525, 0.5699], ["O", 0.9766, 0.9706, 0.6604], ["O", 0.9009, 0.6755, 0.937], ["Ta", 0.1198, 0.0944, 0.5803], ["O", 0.5515, 0.7576, 0.9582], ["O", 0.3323, 0.4456, 0.6385], ["La", 0.3196, 0.1149, 0.6495], ["O", 0.3125, 0.21, 0.4796], ["O", 0.9096, 0.9093, 0.806], ["Ta", 0.0347, 0.0721, 0.6976], ["O", 0.3685, 0.7635, 0.8988], ["O", 0.8291, 0.1083, 0.8463], ["O", 0.5999, 0.7523, 0.5283], ["Ta", 0.6847, 0.6011, 0.8351], ["La", 0.9675, 0.9633, 0.9187], ["O", 0.3019, 0.6201, 0.5989], ["O", 0.1775, 0.2179, 0.6102], ["O", 0.1271, 0.5163, 0.676], ["O", 0.034, 0.2309, 0.5448], ["O", 0.2532, 0.3993, 0.7969], ["Ta", 0.6137, 0.5871, 0.5199], ["O", 0.6584, 0.7602, 0.8521], ["O", 0.9011, 0.7374, 0.5414], ["O", 0.0534, 0.5769, 0.7628], ["La", 0.0532, 0.0351, 0.8065], ["O", 0.7471, 0.5389, 0.5354], ["N", 0.5163, 0.0255, 0.6332], ["La", 0.8513, 0.9248, 0.5409], ["O", 0.4119, 0.1441, 0.8541], ["O", 0.8467, 0.8408, 0.7064], ["Ta", 0.9701, 0.199, 0.4977], ["Ta", 0.2259, 0.0791, 0.4877], ["O", 0.1832, 0.1256, 0.7001], ["La", 0.4721, 0.2913, 0.5159], ["La", 0.6537, 0.4105, 0.9079], ["Ta", 0.1923, 0.8207, 0.8479], ["O", 0.6936, 0.9869, 0.5694], ["O", 0.8613, 0.1009, 0.5052], ["O", 0.5047, 0.3788, 0.6057], ["La", 0.739, 0.9332, 0.8284], ["O", 0.9571, 0.3472, 0.6163], ["O", 0.5476, 0.9139, 0.9022], ["Ta", 0.4833, 0.3833, 0.659], ["O", 0.9924, 0.0142, 0.5716], ["La", 0.9255, 0.7543, 0.7722], ["Ta", 0.2551, 0.9116, 0.7279], ["Ta", 0.9952, 0.8115, 0.6678], ["Ta", 0.0203, 0.6481, 0.5366], ["O", 0.7018, 0.5882, 0.8905], ["La", 0.4694, 0.7887, 0.8388], ["O", 0.1363, 0.0768, 0.963], ["O", 0.5359, 0.1751, 0.5612], ["N", 0.8911, 0.3296, 0.4769], ["O", 0.2721, 0.0063, 0.7717], ["O", 0.9009, 0.7475, 0.6335], ["Ta", 0.7716, 0.2413, 0.8364], ["O", 0.1037, 0.9166, 0.7155], ["N", 0.0801, 0.1136, 0.4671], ["O", 0.4099, 0.1777, 0.7772], ["O", 0.1167, 0.8273, 0.8023], ["O", 0.873, 0.5174, 0.6878], ["O", 0.2975, 0.7125, 0.8265], ["O", 0.6839, 0.6668, 0.7153], ["N", 0.3578, 0.9594, 0.691], ["Ta", 0.3669, 0.3485, 0.9199], ["O", 0.5153, 0.9688, 0.4933], ["O", 0.407, 0.8752, 0.5634], ["O", 0.4625, 0.4094, 0.8826], ["La", 0.7522, 0.6301, 0.6478], ["O", 0.5079, 0.5301, 0.6731], ["O", 0.1391, 0.7367, 0.5452], ["Ta", 0.3959, 0.5014, 0.5875], ["N", 0.2174, 0.0539, 0.5403], ["O", 0.1075, 0.9406, 0.8727], ["O", 0.0987, 0.2321, 0.7776], ["N", 0.9635, 0.0875, 0.7463], ["O", 0.794, 0.2604, 0.7287], ["O", 0.3676, 0.1982, 0.9343], ["O", 0.0091, 0.3804, 0.729], ["O", 0.9996, 0.6974, 0.7071], ["O", 0.2499, 0.3156, 0.8862], ["Ta", 0.4999, 0.899, 0.6655], ["O", 0.9721, 0.2085, 0.6853], ["Ta", 0.0454, 0.6422, 0.9224], ["La", 0.534, 0.1105, 0.9129], ["O", 0.6017, 0.1956, 0.4678], ["Ta", 0.0116, 0.5308, 0.7112], ["O", 0.3327, 0.4147, 0.5514], ["O", 0.7612, 0.4687, 0.6174], ["O", 0.2833, 0.9587, 0.4628], ["O", 0.0983, 0.1641, 0.8543], ["O", 0.5205, 0.9664, 0.8087], ["La", 0.854, 0.4079, 0.566], ["La", 0.8145, 0.319, 0.6605], ["O", 0.3818, 0.7577, 0.4889], ["O", 0.3162, 0.4467, 0.9557], ["O", 0.8164, 0.8994, 0.889], ["O", 0.5304, 0.3669, 0.7588], ["La", 0.4969, 0.3184, 0.8233], ["O", 0.7204, 0.1884, 0.6174], ["O", 0.5495, 0.623, 0.8062], ["Ta", 0.3906, 0.0428, 0.8121], ["Ta", 0.6181, 0.0939, 0.596], ["Ta", 0.9283, 0.3813, 0.9206], ["O", 0.3592, 0.9886, 0.9348], ["O", 0.6621, 0.4421, 0.8347], ["O", 0.8421, 0.3381, 0.8773]]}, "structure_after_r2scan": {"lattice_angstrom": [[12.219, 0.0, 0.0], [0.0, 12.219, 0.0], [0.0, 0.0, 34.61]], "sites_fractional": [["In", 0.9431, 0.981, 0.4416], ["In", 0.2361, 0.251, 0.4267], ["In", 0.9617, 0.4762, 0.4477], ["In", 0.2788, 0.7914, 0.4447], ["In", 0.5363, 0.0589, 0.4431], ["In", 0.7517, 0.2644, 0.4432], ["In", 0.5288, 0.5238, 0.4395], ["In", 0.7474, 0.7598, 0.4419], ["As", 0.1164, 0.4001, 0.3971], ["As", 0.3802, 0.1248, 0.3932], ["As", 0.1101, 0.8731, 0.4034], ["As", 0.3775, 0.6362, 0.4004], ["As", 0.6302, 0.3821, 0.3951], ["As", 0.8642, 0.1305, 0.3955], ["As", 0.6213, 0.8911, 0.3999], ["As", 0.8693, 0.6218, 0.4], ["In", 0.0022, 0.2527, 0.354], ["In", 0.2419, 0.9919, 0.3547], ["In", 0.9987, 0.7447, 0.3552], ["In", 0.2581, 0.5109, 0.3532], ["In", 0.5045, 0.2552, 0.3519], ["In", 0.7479, 0.9987, 0.3519], ["In", 0.5038, 0.7566, 0.3543], ["In", 0.753, 0.5043, 0.3518], ["As", 0.125, 0.125, 0.3089], ["As", 0.375, 0.375, 0.3089], ["As", 0.125, 0.625, 0.3089], ["As", 0.375, 0.875, 0.3089], ["As", 0.625, 0.125, 0.3089], ["As", 0.875, 0.375, 0.3089], ["As", 0.625, 0.625, 0.3089], ["As", 0.875, 0.875, 0.3089], ["In", 0.0, 0.0, 0.2648], ["In", 0.25, 0.25, 0.2648], ["In", 0.0, 0.5, 0.2648], ["In", 0.25, 0.75, 0.2648], ["In", 0.5, 0.0, 0.2648], ["In", 0.75, 0.25, 0.2648], ["In", 0.5, 0.5, 0.2648], ["In", 0.75, 0.75, 0.2648], ["As", 0.125, 0.375, 0.2206], ["As", 0.375, 0.125, 0.2206], ["As", 0.125, 0.875, 0.2206], ["As", 0.375, 0.625, 0.2206], ["As", 0.625, 0.375, 0.2206], ["As", 0.875, 0.125, 0.2206], ["As", 0.625, 0.875, 0.2206], ["As", 0.875, 0.625, 0.2206], ["In", 0.0, 0.25, 0.1765], ["In", 0.25, 0.0, 0.1765], ["In", 0.0, 0.75, 0.1765], ["In", 0.25, 0.5, 0.1765], ["In", 0.5, 0.25, 0.1765], ["In", 0.75, 0.0, 0.1765], ["In", 0.5, 0.75, 0.1765], ["In", 0.75, 0.5, 0.1765], ["As", 0.125, 0.125, 0.1324], ["As", 0.375, 0.375, 0.1324], ["As", 0.125, 0.625, 0.1324], ["As", 0.375, 0.875, 0.1324], ["As", 0.625, 0.125, 0.1324], ["As", 0.875, 0.375, 0.1324], ["As", 0.625, 0.625, 0.1324], ["As", 0.875, 0.875, 0.1324], ["In", 0.0036, 0.9969, 0.0867], ["In", 0.2539, 0.2468, 0.0863], ["In", 0.004, 0.4944, 0.0875], ["In", 0.2424, 0.7552, 0.0871], ["In", 0.4934, 0.0055, 0.0882], ["In", 0.758, 0.2449, 0.088], ["In", 0.5037, 0.493, 0.0894], ["In", 0.752, 0.7476, 0.0899], ["As", 0.117, 0.3566, 0.0403], ["As", 0.3743, 0.1216, 0.0389], ["As", 0.1186, 0.8729, 0.0402], ["As", 0.3627, 0.608, 0.0484], ["As", 0.6299, 0.3694, 0.0452], ["As", 0.8829, 0.1241, 0.0402], ["As", 0.6249, 0.8755, 0.0489], ["As", 0.8816, 0.6319, 0.0444], ["In", 0.0468, 0.192, 0.9921], ["In", 0.2595, 0.9812, 0.9924], ["In", 0.9568, 0.7799, 0.9939], ["In", 0.2226, 0.5083, 0.0018], ["In", 0.5276, 0.2283, 0.9991], ["In", 0.7378, 0.0037, 0.0025], ["In", 0.4869, 0.7469, 0.0147], ["In", 0.7807, 0.4788, 0.0074], ["N", 0.0142, 0.4872, 0.9073], ["O", 0.5705, 0.9061, 0.7155], ["La", 0.1145, 0.3251, 0.8333], ["Ta", 0.4841, 0.8437, 0.5176], ["La", 0.1293, 0.4, 0.6111], ["O", 0.8446, 0.8717, 0.4709], ["O", 0.618, 0.3714, 0.6882], ["La", 0.5348, 0.5312, 0.7397], ["O", 0.6291, 0.2355, 0.8743], ["La", 0.2579, 0.8091, 0.5941], ["Ta", 0.4265, 0.8401, 0.9337], ["O", 0.4216, 0.2639, 0.682], ["O", 0.4084, 0.7721, 0.6433], ["O", 0.0252, 0.5882, 0.4859], ["Ta", 0.6964, 0.8077, 0.7159], ["O", 0.1128, 0.6066, 0.9736], ["O", 0.2944, 0.7412, 0.7327], ["O", 0.8347, 0.8927, 0.972], ["O", 0.331, 0.5101, 0.7319], ["La", 0.721, 0.7568, 0.9192], ["O", 0.0524, 0.8113, 0.9458], ["La", 0.2368, 0.0947, 0.8939], ["La", 0.2335, 0.5937, 0.7808], ["O", 0.7318, 0.8198, 0.7687], ["O", 0.6421, 0.8056, 0.6575], ["O", 0.3637, 0.8385, 0.9876], ["La", 0.2839, 0.3035, 0.7441], ["O", 0.8124, 0.613, 0.8072], ["Ta", 0.9394, 0.2431, 0.7504], ["O", 0.1494, 0.7746, 0.6522], ["N", 0.5449, 0.4636, 0.4957], ["N", 0.8058, 0.412, 0.9554], ["N", 0.3111, 0.9278, 0.8424], ["O", 0.122, 0.6924, 0.8847], ["O", 0.8838, 0.275, 0.8018], ["O", 0.1958, 0.9944, 0.6127], ["O", 0.6498, 0.2145, 0.7974], ["O", 0.5086, 0.5894, 0.5627], ["O", 0.9938, 0.2463, 0.9391], ["O", 0.517, 0.3301, 0.9518], ["O", 0.6429, 0.6403, 0.4637], ["La", 0.5977, 0.2167, 0.7317], ["O", 0.6226, 0.1006, 0.9727], ["La", 0.297, 0.617, 0.6729], ["O", 0.016, 0.5249, 0.5679], ["O", 0.9903, 0.9623, 0.6641], ["O", 0.8937, 0.6714, 0.9422], ["Ta", 0.1172, 0.0904, 0.5809], ["O", 0.5396, 0.7417, 0.9568], ["O", 0.334, 0.4287, 0.6354], ["La", 0.3232, 0.1089, 0.6499], ["O", 0.3432, 0.2032, 0.4831], ["O", 0.9225, 0.8945, 0.8063], ["Ta", 0.0451, 0.072, 0.6998], ["O", 0.3441, 0.7663, 0.8984], ["O", 0.8017, 0.1045, 0.8484], ["O", 0.6113, 0.7593, 0.5256], ["Ta", 0.6846, 0.5904, 0.8335], ["La", 0.9696, 0.9517, 0.9175], ["O", 0.2904, 0.6066, 0.5991], ["O", 0.1782, 0.2132, 0.6085], ["O", 0.1228, 0.5024, 0.6743], ["O", 0.0282, 0.242, 0.5429], ["O", 0.2722, 0.3929, 0.803], ["Ta", 0.6135, 0.5911, 0.5196], ["O", 0.6611, 0.7518, 0.8506], ["O", 0.9069, 0.7415, 0.5422], ["O", 0.0499, 0.5548, 0.7624], ["La", 0.0827, 0.9944, 0.8013], ["O", 0.745, 0.5443, 0.5369], ["N", 0.5116, 0.0183, 0.6341], ["La", 0.852, 0.9251, 0.5426], ["O", 0.4115, 0.1317, 0.855], ["O", 0.8461, 0.8143, 0.7016], ["Ta", 0.9913, 0.2063, 0.4933], ["Ta", 0.2437, 0.0828, 0.4871], ["O", 0.1912, 0.1274, 0.6998], ["La", 0.487, 0.2884, 0.5186], ["La", 0.6441, 0.4059, 0.9079], ["Ta", 0.2048, 0.7998, 0.854], ["O", 0.7082, 0.9977, 0.5753], ["O", 0.9056, 0.0801, 0.4944], ["O", 0.5197, 0.3972, 0.604], ["La", 0.7485, 0.9243, 0.8267], ["O", 0.9584, 0.3492, 0.6179], ["O", 0.5428, 0.8989, 0.9025], ["Ta", 0.4885, 0.3892, 0.6569], ["O", 0.9801, 0.0267, 0.576], ["La", 0.9257, 0.738, 0.772], ["Ta", 0.263, 0.8905, 0.7256], ["Ta", 0.0046, 0.8056, 0.6692], ["Ta", 0.0238, 0.6495, 0.5356], ["O", 0.6959, 0.5812, 0.8896], ["La", 0.475, 0.7813, 0.8374], ["O", 0.1341, 0.0702, 0.9624], ["O", 0.5473, 0.1812, 0.5681], ["N", 0.8984, 0.3267, 0.4736], ["O", 0.2895, 0.9758, 0.7695], ["O", 0.9235, 0.7424, 0.631], ["Ta", 0.7563, 0.2405, 0.836], ["O", 0.1094, 0.9132, 0.7227], ["N", 0.1181, 0.1572, 0.4618], ["O", 0.3961, 0.1678, 0.7784], ["O", 0.1264, 0.7884, 0.8076], ["O", 0.8699, 0.5434, 0.6859], ["O", 0.3094, 0.6941, 0.8293], ["O", 0.6676, 0.6584, 0.7142], ["N", 0.3567, 0.9465, 0.6875], ["Ta", 0.3617, 0.3416, 0.9219], ["O", 0.5165, 0.9752, 0.4937], ["O", 0.4125, 0.8742, 0.5621], ["O", 0.452, 0.4071, 0.8842], ["La", 0.7603, 0.6407, 0.6436], ["O", 0.4821, 0.5375, 0.6726], ["O", 0.1458, 0.7331, 0.5439], ["Ta", 0.3963, 0.4999, 0.5856], ["N", 0.1974, 0.0507, 0.536], ["O", 0.1129, 0.9238, 0.8741], ["O", 0.0948, 0.2801, 0.7682], ["N", 0.9817, 0.0887, 0.7505], ["O", 0.7885, 0.2408, 0.7297], ["O", 0.3748, 0.1898, 0.9345], ["O", 0.9606, 0.3813, 0.7203], ["O", 0.0194, 0.6946, 0.7097], ["O", 0.2449, 0.3009, 0.8884], ["Ta", 0.499, 0.8854, 0.6636], ["O", 0.9717, 0.1979, 0.686], ["Ta", 0.0399, 0.6337, 0.9271], ["La", 0.5336, 0.0983, 0.9107], ["O", 0.6135, 0.1934, 0.4684], ["Ta", 0.0077, 0.5271, 0.7096], ["O", 0.3383, 0.4103, 0.5496], ["O", 0.7647, 0.4698, 0.6174], ["O", 0.2871, 0.957, 0.4613], ["O", 0.127, 0.144, 0.8416], ["O", 0.5253, 0.9576, 0.81], ["La", 0.8563, 0.4073, 0.5674], ["La", 0.8219, 0.3333, 0.6665], ["O", 0.3916, 0.7574, 0.4876], ["O", 0.3017, 0.4354, 0.9576], ["O", 0.8181, 0.887, 0.8885], ["O", 0.5004, 0.358, 0.7592], ["La", 0.4776, 0.3109, 0.8242], ["O", 0.7041, 0.1882, 0.6338], ["O", 0.5532, 0.6167, 0.8031], ["Ta", 0.3935, 0.0325, 0.8113], ["Ta", 0.6223, 0.0948, 0.6033], ["Ta", 0.9188, 0.3713, 0.9209], ["O", 0.3589, 0.982, 0.9362], ["O", 0.6592, 0.4326, 0.8339], ["O", 0.8315, 0.3327, 0.8779]]}, "definitions": "The barrier for holes is the channel's valence edge less the insulator's, and that for electrons is the insulator's conduction edge less the channel's. By our own rule, the glass's valence edge passes over one filled level for every 20 anions, which in oxides usually puts it 0.2 to 0.7 eV under the highest, and with nitrogen can put it further. Its conduction edge passes over up to as many empty levels that are spread over fewer than ten atoms.", "run_times": ["r²SCAN and HSE06 on the channel's crystal in our DFT code (8 atoms): 52 s on 16 vCPUs (AMD EPYC).", "melt, quench and vibrations of the glass with PET-MAD, 6 runs (93 atoms): 976 to 1,586 s each on 4 vCPUs (Intel Xeon).", "r²SCAN relaxation of the glass in our DFT code, 6 runs (93 atoms): 315 to 918 s each on 16 vCPUs (Intel Xeon).", "levels of the glass in our DFT code, once with HSE06 and twice with dielectric-dependent PBE0, 6 runs (93 atoms): 209 to 682 s each on 16 vCPUs (AMD EPYC, Intel Xeon).", "melt and quench of the insulator on the channel with PET-MAD, 10 runs (239 atoms): 629 to 1,453 s each on 16 vCPUs (AMD EPYC, Intel Xeon).", "r²SCAN relaxation of the stack in our DFT code, 10 runs (239 atoms): 342 to 2,094 s each on 16 vCPUs (AMD EPYC, Intel Xeon)."]}